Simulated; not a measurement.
{"film": "amorphous In–Ga–Zn oxide (In:Ga:Zn = 4:2:3)", "defect": "one F in place of an O", "series": "F atoms in place of O in amorphous In–Ga–Zn oxide (In:Ga:Zn = 4:2:3), from site to site", "method": "Plane-wave PAW DFT in our DFT code, at the one k-point (¼, ¼, ¼) and at the film's own fixed lattice. r²SCAN found the structures, with the middle of a smooth cutoff at 330 eV in the searches and then at 540 eV. HSE06, DD-PBE0 and HISS are single points at those structures, at 510 eV. DD-PBE0 has 1/ε∞ = 0.267 of exact exchange, by the film's calculated ε∞, and HISS is a double range-separated hybrid. An even number of electrons was relaxed without spin, and then tested for a lower magnetic state in r²SCAN, but not in the hybrids. \"HSE06, relaxed\" is no single point, but has each structure converged again in HSE06. At each charge DFT relaxed starting structures about the site. Where a first round of those gave a form of the wanted sort, with an even number of electrons, a learned potential proposed more. The lowest form of that sort was taken, which needn't be the lowest in the cell. Where hops were searched, it then settled, step by step, into any lower minimum that it reaches with its charge kept, either over less than 0.2 eV or, if that minimum is no hop away, by a way no higher than its lowest hop. The film wasn't annealed about it. At +1 it's the ion F⁻ at the chosen O's site, or within 2.5 Å of it. At −1, r²SCAN searched for a form that traps two further electrons on metals, of which one lies within 4.2 Å of that site or of the ion. Where there is none, or the level (+1/−1) lies over the conduction edge, it's a shallow donor as far as this search shows, and any such trap is at most metastable. Its starts had the ion at or beside its site, so that form and level are for an ion that has had no time to diffuse away. Parting into a neutral vacancy and a distant ion is often lower, and is estimated apart, where both were calculated. That adds the vacancy's formation energy to that of the added ion that is its cell's lowest in r²SCAN, with no interaction or barrier. Charge 0 wasn't searched, since all three traps of one electron that we tested gave it to the band in a larger cell. A formation energy has the Fermi level at the same method's conduction edge, counts F from ½F₂ and O from ½O₂ at rest, and has Kumagai and Oba's correction for a charge's images. A level (q/q′) is the Fermi level at which those charges' lowest forms tie. Unless they say otherwise, levels are counted from the same method's conduction edge in the perfect cell, with its atoms at rest, so a positive one is in the band. The valence edge is that cell's highest filled level, and a level under it means that the holes would rather be in the band. Two charges' forms may lie at different places, and what is calculated from both then includes the energy of that move. The edges are from a 2×2×2 mesh through Γ. Electrons that spread over more than a quarter of the atoms are the band's, and give no value. Atoms' charges and spins, lengths and harmonic wavenumbers are r²SCAN's, the last with all but the defect's own atoms held. A free energy adds the ideal gases, those atoms' modes and an O₂'s spin states, less the chosen O's three modes for each O of the film that those atoms include or replace, and no other change in the film's vibrations or edges. To see whether the glass itself had relaxed, each of r²SCAN's forms was undone and relaxed, which can miss a gain. A form one hop away wasn't, and may include one. It's the end of a hop that was recorded, and others may end lower. In, Ga and Zn count as bonded to O, F or N within 2.65, 2.35 and 2.5 Å, and to Cl within 0.35 more. Two anions are bonded within 2.1 Å, or 2.3 with Cl. A metal's count of O leaves out an added O₂. Its bond to O is broken or made if it passes that length by 0.15 Å on both sides. Coordinates are in Å from the middle of the defect's anions, or from the O that has most of a lone hole, as are a form's distances to the chosen site and to other forms. The film's change leaves out any atom that is added or taken out, with its bonds.", "film's_making": "The film is modelled by 6 cubic, periodic and stoichiometric cells of 168 atoms, with no surface and no hydrogen of their own. A learned potential cooled each from a melt, at 10 K/ps from 1,900 to 700 K, at no pressure. 2 more of this film's cells were dropped for beginning to crystallise. r²SCAN relaxed the cells to zero pressure, though a cube keeps a shear stress of about 1 GPa, and aged them: it put a vacancy (neutral, and +2) or a proton at each O, or a hydride beside each metal atom, relaxed, undid that and relaxed again, and kept any form that was over 0.04 eV lower with no O–O or metal–metal bond. A wider search can still find lower ones. A sputtered or ALD film isn't made so, and its structure may differ.", "known_errors": "At 30 sites of ten such defects in three compositions, r²SCAN's search was repeated with up to twice the starts and other random shakes. Of their 55 forms, 51 kept their energy within 0.05 eV. The other four differed by 0.3 to 0.5 eV (20 to 35% of r²SCAN's mean gap), two each way, so a search can miss a lower form. The two that fell were among the five traps beside F or Cl, so the level (+1/−1) may well be too high, there by 0.15 eV. In cells four times as large, relaxed again in r²SCAN at the lower cutoff and with no new search, 55 formation energies moved by 0.13 eV, and 39 levels by 0.12 (root mean squares; both about 9% of that gap). Those of charged added O, of two holes and of two trapped electrons moved by up to 0.5. At the same structures, 16 r²SCAN levels differed in VASP by 0.04 eV, and 47 formation energies by 0.08 (root mean squares; 3 and 6% of that gap). From each method's conduction edge, 27 two-electron levels of added O, and of N, F or Cl in an O's place, lay on average 0.60 eV higher in r²SCAN than in the RPA with G₀W₀'s edge, and 0.42 higher in HSE06 (20 and 14% of G₀W₀'s gap). DD-PBE0's and HISS's differed from the RPA's by 2 and 4% of it (root mean squares).", "lab_check": "No energy or level of this defect in an amorphous film was compared with a measurement, so those and their trends with composition are unchecked. In crystals, the enthalpies of making ZnF₂ and GaF₃ from their metals' oxides and F₂, with O₂ given off, were compared with measured ones, at 298 K and with r²SCAN's harmonic modes. HSE06's were 2.5% off (0.05 eV for each F; a root mean square), within our bar of 0.2 eV, r²SCAN's and DD-PBE0's 3%, and HISS's 6%. In crystalline In₂O₃ and ZnO, r²SCAN's search found no form that traps further electrons. That agrees with measured films of In₂O₃ and (Mg,Zn)O, in which F is a shallow donor, though most of their F gives no carrier. HSE06's gap of amorphous InGaZnO₄ is 21% under measured ones, and DD-PBE0's and HISS's are 8 to 9% over.", "cell": {"atoms": "In32 Ga16 Zn24 O96", "side_Å": 12.91, "film's_density_g/cm³": 6.04}, "site": "cell 5, site 72 (In3), an O that was chosen at random, apart from its cell's others", "that_O_in_the_perfect_film": {"its_metals_(and_how_many_O_each_has)": "In at 2.07 Å (5 O), In at 2.10 Å (6 O), In at 2.17 Å (6 O)", "Bader_charge_e": -1.3, "electron's_potential_energy_over_the_mean_at_O_eV": 0.39, "atoms_within_3.5_Å_of_it_xyz": "O 0.00 0.00 0.00; In -0.66 -1.39 1.39; In 2.07 -0.05 -0.38; In -0.57 2.06 -0.35; O 1.67 2.09 -0.75; O -1.81 -2.15 -0.17; Zn -2.30 -0.69 -1.47; O -2.13 1.20 -1.53; O -0.62 0.26 2.87; O 1.81 0.04 -2.57; O 2.71 0.77 1.52; O 1.13 -1.91 2.35; O 0.04 2.85 1.54; In 1.18 1.51 2.69; Zn -0.60 -2.93 -1.56; O -1.07 -1.48 -2.84"}, "cell's_gap_eV": {"r²SCAN": 1.12, "HSE06": 2.2, "DD-PBE0": 3.06, "HISS": 3.15, "HSE06, relaxed": 2.27}, "calculated_static_permittivity_in_the_correction": 13.1, "charges": [{"charge": "+1", "starting_structures": "34", "it_is": "a fluoride ion", "its_anions": [{"atom": "F", "its_metals_(and_how_many_O_each_has)": "In at 2.10 Å (5 O), In at 2.23 Å (5 O), Zn at 2.31 Å (4 O)", "Bader_charge_e": -0.8}], "from_the_chosen_site_Å": 1.44, "film's_change": {"furthest_move": "In by 1.29 Å", "move_over_0.5_Å": "1 In and 1 O", "bonds_broken": "2 In–O", "bonds_made": "3 In–O and 1 Ga–O"}, "atoms_within_3.5_Å_xyz": "F 0.00 0.00 0.00; In 1.70 1.23 -0.05; In -0.83 -1.33 1.60; Zn -1.13 -1.51 -1.34; O -2.34 -0.86 0.17; O 2.72 -0.51 0.47; O 0.75 -0.64 2.71; O 1.35 1.37 -2.27; O -1.64 -0.05 -2.53; Zn -2.87 0.62 -0.99; O 0.51 -2.36 -2.03; O 0.74 3.11 -0.34; O 0.49 -3.09 0.84; Ga -0.12 0.71 -3.20", "its_own_atoms'_wavenumbers_cm⁻¹": [449, 238, 125], "formation_energy_eV": {"r²SCAN": -1.59, "HSE06": -1.45, "DD-PBE0": -1.1, "HISS": -1.22, "HSE06, relaxed": -1.42}, "of_which_the_images'_correction_in_r²SCAN_eV": 0.1, "to_add_for_a_free_energy_eV": {"against": "1 bar of F₂ and 0.2 bar of O₂", "100 °C": -0.07}}, {"charge": "−1", "starting_structures": "43, of which 32 shared their charge with a band, or had no bond to hold it", "it_is": "a fluoride ion, with two electrons trapped near it", "its_anions": [{"atom": "F", "its_metals_(and_how_many_O_each_has)": "Zn at 2.06 Å (4 O), In at 2.13 Å (5 O), In at 2.24 Å (3 O)", "Bader_charge_e": -0.8}], "trapped_electrons": {"of_the_highest_filled_level": "In with 3 O has 21% (and gains 0.64 e), In with 5 O has 13% (and gains 0.39 e)", "closest_of_those_metals": "In–In at 3.06 Å, against 3.87 in the perfect film"}, "from_the_chosen_site_Å": 1.82, "film's_change": {"furthest_move": "In by 0.76 Å", "move_over_0.5_Å": "1 In", "bonds_broken": "3 In–O", "bonds_made": "1 In–O and 1 Ga–O"}, "atoms_within_3.5_Å_xyz": "F 0.00 0.00 0.00; Zn -1.31 -1.35 -0.84; In 1.53 1.46 0.22; In -1.27 0.74 1.69; O -2.58 -0.49 0.54; O 2.58 -0.24 0.79; O 1.10 1.61 -1.99; O -1.84 0.04 -2.19; O 0.22 -2.28 -1.73; O 0.37 -0.14 2.88; Ga -0.38 0.89 -2.87; O 0.29 -3.03 1.11; Zn -3.17 0.77 -0.87", "its_own_atoms'_wavenumbers_cm⁻¹": [416, 285, 176], "trapped_electrons'_Kohn–Sham_level_from_the_conduction_edge_eV": {"r²SCAN": -0.06, "HSE06": -0.56, "DD-PBE0": -1.31, "HISS": -0.98, "HSE06, relaxed": -0.69}, "formation_energy_eV": {"r²SCAN": 0.38, "HSE06": 0.21, "DD-PBE0": -0.14, "HISS": 0.05, "HSE06, relaxed": 0.17}, "of_which_the_images'_correction_in_r²SCAN_eV": 0.1, "to_add_for_a_free_energy_eV": {"against": "1 bar of F₂ and 0.2 bar of O₂", "100 °C": -0.06}}], "between_the_charges'_forms_in_r²SCAN_Å": {"+1 and −1": 0.5}, "levels_from_the_conduction_edge_eV": {"(+1/−1)": {"r²SCAN": 0.99, "HSE06": 0.83, "DD-PBE0": 0.48, "HISS": 0.63, "HSE06, relaxed": 0.8}}, "stablest_of_these_charges_at_the_conduction_edge,_before_any_hop": {"r²SCAN": "+1", "HSE06": "+1", "DD-PBE0": "+1", "HISS": "+1", "HSE06, relaxed": "+1"}, "those_methods_agree_on_it": true, "formation_energy_of_this_site's_bare_vacancy,_before_any_settling_elsewhere,_by_charge_eV": {"+2": {"r²SCAN": 2.53, "HSE06": 2.63, "DD-PBE0": 3.37, "HISS": 3.54, "HSE06, relaxed": 2.67}, "0": {"r²SCAN": 3.09, "HSE06": 2.79, "DD-PBE0": 2.83, "HISS": 3.14, "HSE06, relaxed": 2.79}}, "energy_of_filling_it_from_½F₂,_with_electrons_at_the_conduction_edge_eV": {"from charge 0 to +1": {"r²SCAN": -4.68, "HSE06": -4.24, "DD-PBE0": -3.94, "HISS": -4.36, "HSE06, relaxed": -4.21}, "from charge +2 to +1": {"r²SCAN": -4.12, "HSE06": -4.07, "DD-PBE0": -4.48, "HISS": -4.75, "HSE06, relaxed": -4.1}}, "if_it_parts_into_that_vacancy_and_a_distant_ion": {"added_ions_compared_in_this_cell": 2, "formation_energy_of_the_lowest_at_−1_eV": {"r²SCAN": -2.98, "HSE06": -2.93, "DD-PBE0": -3.33, "HISS": -3.56, "HSE06, relaxed": -2.96}, "its_sum_with_the_neutral_vacancy's_eV": {"r²SCAN": 0.11, "HSE06": -0.14, "DD-PBE0": -0.5, "HISS": -0.42, "HSE06, relaxed": -0.17}, "that_sum_over_the_searched_form_at_−1_eV": {"r²SCAN": -0.27, "HSE06": -0.35, "DD-PBE0": -0.36, "HISS": -0.46, "HSE06, relaxed": -0.35}, "level_(+1/−1)_with_that_sum,_from_the_conduction_edge_eV": {"r²SCAN": 0.85, "HSE06": 0.65, "DD-PBE0": 0.3, "HISS": 0.4, "HSE06, relaxed": 0.62}}, "notes": ["At charge −1 the ion lies 1.8 Å from its site, so that form may be better seen as an added ion near a neutral vacancy.", "At charge −1, in r²SCAN, the highest filled level lies over the conduction edge or within 0.3 eV of it, so in a larger cell the band may take its electrons.", "In r²SCAN, HSE06, DD-PBE0, HISS and relaxed HSE06 it's a shallow donor here, unless the ion can leave its site behind, and this form at −1 is at most metastable."], "note_on_the_runs": "A run of rough relaxations has up to four, with the time of all and the steps of the longest.", "run_times": ["rough r²SCAN relaxations of a search, in our DFT code, 38 runs (168 atoms): 113 to 2,874 s each on 4 vCPUs (AMD EPYC, Intel Xeon).", "relaxations with a learned potential, and not DFT (168 atoms): 8 s on one shared H100.", "r²SCAN relaxation and single point, in our DFT code, 3 runs (168 atoms): 239 to 638 s each on 8 vCPUs (AMD EPYC, Intel Xeon).", "single points in HSE06, DD-PBE0, HISS, with the search for lower states, in our DFT code, 2 runs (168 atoms): 61 to 66 s each on one H100.", "HSE06 relaxation and single point, in our DFT code, 2 runs (168 atoms): 24 to 30 s each on one H100.", "r²SCAN force constants by finite differences, in our DFT code, 3 runs (168 atoms): 204 to 538 s each on 8 vCPUs (AMD EPYC, Intel Xeon).", "the molecule F₂ in each method, with its modes, in our DFT code (2 atoms): 270 s on 8 vCPUs (AMD EPYC).", "the molecule O₂ in each method, in our DFT code (2 atoms): 291 s on 8 vCPUs (AMD EPYC).", "rough r²SCAN relaxations of a search, in our DFT code (168 atoms): 48 s on 8 vCPUs (AMD EPYC).", "single points in HSE06, DD-PBE0, HISS, with the search for lower states, in our DFT code (168 atoms): 76 s on one H200.", "HSE06 relaxation and single point, in our DFT code (168 atoms): 23 s on one H200.", "single points in r²SCAN, HSE06, DD-PBE0, HISS, with the search for lower states, in our DFT code (168 atoms): 124 s on one H200.", "single points in HSE06, with the search for lower states, in our DFT code (168 atoms): 43 s on one H200."]}